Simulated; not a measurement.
{"formula": "Ba6Au3IBr2", "space_group": "C2/m", "property": "plasma frequency and Fermi velocity", "method": {"name": "r²SCAN+rVV10", "program": "The DFT code and BoltzTraP2 26.3.1", "known_error": "In our tests on 28 metals, its plasma frequencies missed the measured ones by 13% in the median and were mostly too high, most of all in the magnets Fe and FeSn, at 1.7 and 2.6 times the measured."}, "notes": ["BoltzTraP2 interpolated the bands from 7192 irreducible k-points. The sums over the Fermi surface are at 300 K, without spin–orbit coupling. The plasma frequency is Drude's, unscreened. All electrons are taken to have one mean free path λ, which isn't calculated. Correlations that make electrons heavier are left out.", "The remaining notes are on the crystal's structure and ground state.", "The ground state's two gaps alone don't show whether spin–orbit coupling has inverted the bands."], "caution": "Some of these results are doubtful; see the notes after them.", "structure": {"cell": {"a": 21.536, "b": 4.596, "c": 10.001, "beta": 109.88}, "sites": [["Ba", "4i", 0.1612, 0, 0.0959], ["Ba", "4i", 0.1755, 0, 0.5668], ["Ba", "4i", 0.4931, 0, 0.7731], ["Au", "2a", 0, 0, 0], ["Au", "4i", 0.334, 0, 0.6703], ["I", "2c", 0, 0, 0.5], ["Br", "4i", 0.3336, 0, 0.1686]], "relaxed_in": "r²SCAN+rVV10", "starting_structure": "a calculated one from the Alexandria database"}, "values": {"plasma_frequency_eV": 1.22, "rms_fermi_velocity_1e5_m_per_s": 3.3, "resistivity_times_mean_free_path_1e-16_ohm_m2": 113, "lowest_plasma_frequency_eV": 0.55, "highest_plasma_frequency_eV": 1.45, "resistivity_times_mean_free_path_along_best_axis_1e-16_ohm_m2": 81.0, "resistivity_times_mean_free_path_along_worst_axis_1e-16_ohm_m2": 499}, "ground_state": {"method": "r²SCAN+rVV10", "program": "dft", "energy_above_hull_meV_per_atom": 15, "magnetic_order": "none"}, "notes_on_the_results": {"notes": ["The plasma frequency is 1.45 eV at 24° from [101], 1.44 along b and 0.55 at 18° from [10−1], with a root mean square of 1.22. On their own k-mesh, these sums have 0.20 states per eV and atom at the Fermi level.", "The resistivity times λ is 81.0 × 10⁻¹⁶ Ω m² at 24° from [101], 81.8 along b and 499 at 18° from [10−1], with a harmonic mean of 113.", "In this method it has few carriers, whose number rests on a slight overlap of the bands, so these figures are only rough."]}, "run_times": {"this_property": ["r²SCAN+rVV10 single point with band energies, 17 runs (12 atoms, 96 k-points): from 20 s (bands at 50 k-points) to 2.2 min (bands at 1,199 k-points) on 16 vCPUs, summing to 22 min.", "BoltzTraP2, band interpolation and Boltzmann transport, 5 runs (12 atoms, 6 bands): from 2 s (50 irreducible k-points) to 36 s (2,646 irreducible k-points) on 4 vCPUs (AMD EPYC), summing to 49 s.", "BoltzTraP2, band interpolation and Boltzmann transport (12 atoms, 6 bands, 7,192 irreducible k-points): 1.9 min on 32 vCPUs (Intel Xeon).", "Together these used 6.9 vCPU-hours."]}}